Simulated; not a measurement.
{"formula": "SrZn2Sb2", "space_group": "P-3m1", "property": "point defect", "of": {"defect": "C on Sb's site"}, "method": {"name": "r²SCAN+rVV10 supercell at one k-point, searched from several starting structures in PBEsol, corrected for its size, and set against HSE06's band edges", "program": "VASP 6.6.1, with our DFT code for the band edges and the permittivity, and pydefect 0.10.1 for the correction", "known_error": "Twenty-four acceptors' levels were 0.26 eV from measured ones on average, and mostly too deep; formation energies were 0.5 eV off for Schottky and Frenkel pairs, nearly all in halides, and a like calculation of neutral oxygen vacancies was 0.8 eV off; those tests had no host whose gap r²SCAN closes."}, "notes": ["Charges from +1 to −1 were calculated, in a supercell of 50 atoms whose images lie 10.9 Å apart. There, at one mean-value k-point, away from Γ, VASP relaxed eight defect structures with PBEsol, and then, with r²SCAN+rVV10, the best at each charge that the defect held. A relaxation stops, often at its first step in the second functional, once it is predicted to gain under 4 meV more in the first or 8 meV in the second, and that gain is counted. One that runs out of steps may have up to 50 meV left. The size correction (after Kumagai and Oba) uses a static permittivity of 18 to 21 by axis, from our DFT code's perturbation theory with r²SCAN. That functional gives this crystal next to no gap, so the permittivity is a rough one, from a coarse k-mesh that avoids the points of high symmetry."], "caution": "Some of these results are doubtful; see the notes after them.", "structure": {"cell": {"a": 4.486, "c": 7.684}, "sites": [["Sr", "1a", 0, 0, 0], ["Zn", "2d", "1/3", "2/3", 0.3669], ["Sb", "2d", "1/3", "2/3", 0.729]], "relaxed_in": "r²SCAN+rVV10", "starting_structure": "a measured one from the Crystallography Open Database"}, "values": {"host_band_gap_eV": 0.38, "stable_charges": [0, -1], "transition_levels": [{"charges": "0/-1", "above_valence_band_eV": 0.01, "below_conduction_band_eV": 0.36, "kind": "shallow acceptor"}], "formation_energy_with_fermi_level_at_valence_band_top_eV": {"0": 3.01, "-1": 3.03}, "formation_energy_with_fermi_level_in_mid_gap_eV": 2.84, "growth_for_these_energies": {"favours_the_defect": "most", "chemical_potentials_from_elements_at_0_K_eV": {"C": 0.0, "Sb": -0.33}, "in_equilibrium_with": ["elemental C", "solid Sr₄Zn₅₁ from the Materials Project", "solid Sr₂ZnSb₂ (structure by analogy)"]}}, "ground_state": {"method": "r²SCAN+rVV10", "program": "our DFT code", "energy_above_hull_meV_per_atom": 0, "magnetic_order": "none"}, "notes_on_the_results": {"notes": ["Aligned by the mean electrostatic potential, HSE06's valence-band top lies 0.15 eV below r²SCAN+rVV10's, and its conduction-band bottom 0.25 eV above r²SCAN+rVV10's, whose bands overlap by 0.02 eV with the supercell's settings. Since its bands meet or nearly do, r²SCAN+rVV10's edges needn't be the same states as HSE06's, so whatever rests on them is rough. Spin–orbit coupling is left out, and may narrow that gap by up to a few tenths of an eV. Unless it is said below, a deep level stays put while those edges move, so its depth changes by that edge's shift.", "The level (0/−1) is shallow: no deeper state of its hole was found by a search that began in PBEsol, and a hydrogen-like model with a calculated band mass of 0.33 free-electron masses binds it by roughly 0.013 eV.", "At a charge of −1, it has 4 Zn at 2.08 to 2.30 Å and 3 Sr at 3.06 to 3.23 Å, where Sb had 4 Zn at 2.69 to 2.78 Å and 3 Sr at 3.32 Å.", "With so narrow a gap in r²SCAN the bands are far from parabolic, so the band mass is rough, and so is a shallow level's depth. Only the nearest neighbours are listed, so longer bonds may be left out.", "The remaining notes are on the crystal's structure and ground state.", "Learned potentials relaxed some other structures of this formula and put them higher, and DFT didn't calculate them, so one may still be lower.", "The ground state's bands, in r²SCAN+rVV10, touch or overlap only slightly, and that functional can close a real gap."]}, "run_times": {"this_property": ["Our DFT code, r²SCAN single point, 2 runs (5 atoms): 6 s (75 k-points) and 9 s (847 k-points) on 4 vCPUs (AMD EPYC).", "Our DFT code, r²SCAN single point with band energies, 2 runs (5 atoms, 375 k-points): 7 s (bands at 9 k-points) and 15 s (bands at 203 k-points) on 4 vCPUs (AMD EPYC).", "Our DFT code, r²SCAN single point with band energies (5 atoms, 375 k-points, bands at 679 k-points): 8 s on 16 vCPUs (AMD EPYC).", "Our DFT code, HSE06 single point with band energies, 4 runs (5 atoms, 144 k-points): from 32 s (bands at 1 k-point) to 52 s (bands at 4 k-points) on 16 vCPUs (AMD EPYC), summing to 3.0 min.", "Our DFT code, r²SCAN single point with band energies (5 atoms, 196 k-points, bands at 4 k-points): 6 s on 4 vCPUs (AMD EPYC).", "Our DFT code, r²SCAN DFPT permittivity and Born charges with their ground state (5 atoms, 75 k-points): 2.4 min on 4 vCPUs (AMD EPYC).", "Our DFT code, r²SCAN DFPT Γ-point phonons with their ground state (5 atoms, 75 k-points): 4.7 min on 4 vCPUs (AMD EPYC).", "pydefect, finite-size charge corrections, 7 runs: 2 to 3 s each on 4 vCPUs (AMD EPYC), summing to 17 s.", "Its runs, timed or not, include those on the perfect crystal, and any on an element, but not those behind its hull of competing phases."]}}